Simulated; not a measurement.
{"formula": "KMg2Cl5", "space_group": "Cmcm", "property": "effective masses", "method": {"name": "r²SCAN without spin–orbit coupling or phonons, as the bare bands' conductivity masses, averaged over each edge's carriers at 300 K", "program": "The DFT code and BoltzTraP2 26.3.1", "known_error": "In our tests against HSE06 with spin–orbit coupling, r²SCAN's mean masses were 8% off for the electrons of 12 semiconductors and 13% off for the holes of nine, which were mostly too light."}, "notes": ["A carrier's mass is the harmonic mean over directions.", "The distance to the next band is the least at one k-point, among the states within 0.1 eV of the edge.", "Values are capped at 50 mₑ. A heavier mass is only rough, and the interpolation's noise can make it far too light.", "Coordinates of k are in the reciprocal axes of the conventional cell.", "The remaining notes are on the crystal's structure and ground state.", "The gap of a halide in r²SCAN is typically 25 to 35% too narrow, by our tests."], "structure": {"cell": {"a": 5.16, "b": 11.72, "c": 12.606}, "sites": [["K", "4c", 0, 0.0158, 0.25], ["Mg", "8f", 0, 0.3545, 0.0569], ["Cl", "4c", 0, 0.2885, 0.25], ["Cl", "8f", 0, 0.1646, 0.5376], ["Cl", "8f", 0, 0.4488, 0.6186]], "relaxed_in": "r²SCAN", "starting_structure": "a calculated one from the Alexandria database"}, "values": {"electron_mass_mₑ": 0.44, "electron_masses_by_direction_mₑ": {"along a": 0.4, "along c": 0.44, "along b": 0.49}, "electron_density_of_states_mass_mₑ": 0.43, "effective_density_of_conduction_states_at_300_K_per_cm3": 7.1e+18, "conduction_bottom_at": "Γ", "distance_to_the_next_conduction_band_eV": 0.62, "hole_mass_mₑ": 1.6, "hole_masses_by_direction_mₑ": {"along c": 0.53, "along a": 35, "along b": "over 50"}, "hole_density_of_states_mass_mₑ": 6.2, "effective_density_of_valence_states_at_300_K_per_cm3": 3.8e+20, "valence_top_at": "zone-boundary point k = (0, 1, 0)", "distance_to_the_next_valence_band_eV": 0.26}, "ground_state": {"method": "r²SCAN", "program": "dft", "energy_above_hull_meV_per_atom": 42, "magnetic_order": "none"}, "notes_on_the_results": {"notes": ["Holes, whose edge lies at the zone-boundary point k = (0, 1, 0): 0.53 mₑ along c, 35.2 along a and 95 along b, with a harmonic mean of 1.56. Their density-of-states mass, with all bands and valleys, is 6.16 mₑ. At the edge's own wavevector, the next band lies 0.54 eV lower. Among the states within 0.1 eV of the edge, that vertical distance falls to about 0.26 eV."]}, "run_times": {"this_property": ["r²SCAN single point with band energies, 6 runs (16 atoms, 24 k-points): from 7 s (bands at 35 k-points) to 37 s (bands at 320 k-points) on 16 vCPUs, summing to 1.8 min.", "BoltzTraP2, band interpolation and Boltzmann transport (16 atoms, 6 bands, 479 irreducible k-points): 10 s on 4 vCPUs (Intel Xeon).", "Together these used 29 vCPU-minutes."]}}